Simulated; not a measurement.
{"formula": "Ba3NiSn2O9", "space_group": "P-3m1", "property": "lattice thermal conductivity", "of": {"temperature_K": 600}, "method": {"name": "the phonons' Boltzmann equation with three-phonon, four-phonon and isotope scattering but none by electrons or spins, and wave-like tunnelling between branches, on forces from r²SCAN+U", "program": "The DFT code, phono3py 4.13 and FourPhonon 1.3, with our own scripts for the force constants", "known_error": "In our test on six metals, against the lattice's part in published calculations that have the electrons' scattering, three came within 15% and three were about 2 to 4 times too high, and four carbides and nitrides that we checked for their high values were 4 to 9 times too high."}, "notes": ["The crystal is taken as perfectly ordered, and any mixing of its elements on one kind of site, as in a solid solution, would usually lower the conductivity, and greatly if their masses differ widely.", "The conductivity is a mean over directions, for the perfect lattice as it is at 0 K, whether or not that survives to this temperature.", "The force constants were fitted to the forces in 84 randomly displaced supercells, without the long-range forces of Born charges, which need a gap.", "The forces are those of the ferrimagnetic state that was calculated, at 0 K. Heat that the spins carry is left out, and so is their scattering of phonons. That scattering would lower the lattice's part, above all where the spins are disordered.", "The strongest bonds set the cubic forces' share, which says little of a loosely held atom.", "The carriers' medians are weighted by the heat that each mode carries, and that of the free path needn't be the product of the other two. These medians follow whichever modes still carry the heat, so more scattering can raise them.", "Branches are counted from the lowest at each wavevector.", "The phonons' mesh has 567 wavevectors, and a listed mode's share of the heat is that of all its equivalent wavevectors together. The modes nearest Γ also stand for the longer waves that the mesh misses, so their shares, and those of the lowest frequencies, depend on the mesh.", "Tunnelling between branches is in the conductivity, and is left out of the shares of the heat and of the medians.", "An element's sites are numbered in the order in which the structure lists them.", "The heat capacity and the diffusivity too are the vibrations' alone.", "The supercells' electrons are smeared by 0.2 eV, which weakens any anomaly that comes from the Fermi surface.", "Wavevectors q are in the reciprocal axes of the conventional cell.", "The values leave out spin–orbit coupling.", "The remaining notes are on the crystal's structure and ground state.", "r²SCAN+U can choose the wrong magnetic order, or give one to a crystal that really has none."], "caution": "Some of these results are doubtful; see the notes after them.", "values": {"conductivity_W_per_m_K": 2.0, "conductivity_by_axis_W_per_m_K": {"a": 2.1, "b": 2.1, "c": 1.8}, "isotopically_pure_conductivity_W_per_m_K": 2.0, "conductivity_in_100_nm_grains_W_per_m_K": 1.8, "conductivity_by_axis_within_one_100_nm_grain_W_per_m_K": {"a": 1.8, "b": 1.8, "c": 1.6}, "frequency_below_which_heat_is_carried_in_100_nm_grains_cm-1": {"50%": 70, "90%": 283}, "percent_of_heat_by_the_lowest_three_branches_in_100_nm_grains": 67, "lattice_thermal_diffusivity_mm2_per_s": 0.68, "isochoric_heat_capacity_MJ_per_m3_K": 2.93, "heat_carriers": {"median_free_path_nm": 11, "median_speed_km_per_s": 3.0, "median_lifetime_ps": 3.2, "percent_of_heat_capacity_that_carries_half_the_heat": 0.66}, "frequency_below_which_heat_is_carried_cm-1": {"50%": 63, "90%": 247}, "percent_of_heat_by_frequency_cm-1": {"0 to 50": 38, "50 to 100": 36, "100 to 150": 5, "150 to 200": 6, "200 to 250": 4, "250 to 300": 2, "300 to 350": 2, "350 to 400": 2, "over 400": 4}, "percent_of_heat_by_branch": {"1": 20, "2": 26, "3": 26, "4": 2, "5": 1, "6": 1, "7 to 45": 24}, "modes_that_carry_the_most_heat": [{"branch": 3, "at": "q = (1/9, 0, 0)", "equivalent_wavevectors": 6, "frequency_cm-1": 43, "speed_km_per_s": 5.5, "lifetime_ps": 10, "percent_of_heat": 8.6}, {"branch": 2, "at": "q = (1/9, 0, 0)", "equivalent_wavevectors": 6, "frequency_cm-1": 26, "speed_km_per_s": 3.4, "lifetime_ps": 14, "percent_of_heat": 4.4}, {"branch": 3, "at": "q = (1/9, 0, 1/7)", "equivalent_wavevectors": 6, "frequency_cm-1": 55, "speed_km_per_s": 5.1, "lifetime_ps": 5.6, "percent_of_heat": 3.4}, {"branch": 3, "at": "q = (0, 0, 1/7)", "equivalent_wavevectors": 2, "frequency_cm-1": 38, "speed_km_per_s": 5.4, "lifetime_ps": 12, "percent_of_heat": 3.2}, {"branch": 1, "at": "q = (1/9, 0, 0)", "equivalent_wavevectors": 6, "frequency_cm-1": 24, "speed_km_per_s": 3.2, "lifetime_ps": 9.7, "percent_of_heat": 2.8}, {"branch": 2, "at": "q = (0, 1/9, 1/7)", "equivalent_wavevectors": 6, "frequency_cm-1": 34, "speed_km_per_s": 3.3, "lifetime_ps": 10, "percent_of_heat": 2.7}, {"branch": 1, "at": "q = (0, 1/9, 1/7)", "equivalent_wavevectors": 6, "frequency_cm-1": 34, "speed_km_per_s": 3.3, "lifetime_ps": 9.4, "percent_of_heat": 2.4}, {"branch": 2, "at": "q = (1/9, 0, 1/7)", "equivalent_wavevectors": 6, "frequency_cm-1": 34, "speed_km_per_s": 3.3, "lifetime_ps": 9.2, "percent_of_heat": 2.4}], "heat_capacity_weighted_anharmonic_linewidth_percent_of_frequency": 7.2, "cubic_forces_at_classical_thermal_displacements_percent_of_harmonic": 29, "four_phonon_percent_of_heat_carrying_phonons_scattering": 12, "tunnelling_percent_of_conductivity": 29}, "structure": {"cell": {"a": 5.756, "c": 7.06}, "sites": [["Ba", "1a", 0, 0, 0], ["Ba", "2d", "1/3", "2/3", 0.3411], ["Ni", "1b", 0, 0, 0.5], ["Sn", "2d", "1/3", "2/3", 0.8296], ["O", "3e", 0.5, 0, 0], ["O", "6i", 0.1632, 0.8368, 0.6621]], "relaxed_in": "r²SCAN+U (U = 2.4 eV on Ni)", "starting_structure": "a calculated one from the Alexandria database"}, "ground_state": {"method": "r²SCAN+U", "program": "dft", "energy_above_hull_meV_per_atom": 117, "magnetic_order": "ferrimagnetic"}, "notes_on_the_results": {"notes": ["In r²SCAN+U the crystal has no gap, or one of under 0.1 eV. Heat that electrons carry, which is most of a good metal's, is left out, and so is their scattering of phonons. In our test, InAs, InSb and black phosphorus, whose calculated gaps are under 0.1 eV, came within 13% of their measured conductivities. Cu, TiC and θ-TaN came within 15% of the lattice's part in published calculations that have that scattering, but W was 4 times as high. Al was about 2 to 3.5 times as high as published even without it. TiN, HfN, TaC and NbC, which were checked for their high values, were 4 to 9 times as high as published lattice parts.", "The conductivity would be 10% higher without four-phonon scattering, and unchanged in the relaxation-time approximation.", "Our own correction for the longest sound waves, which phono3py's mesh samples poorly, gives 11% of the conductivity.", "The grains' walls are taken to scatter every phonon. The conductivity in grains includes 0.58 W/(m K) of tunnelling, which was calculated again with the walls' scattering added to the modes' widths. The values by axis within one grain include tunnelling.", "Tunnelling isn't calculated again for the mean values without four-phonon scattering and with one isotope of each element, but is held at 0.58 W/(m K).", "By the fitted force constants, the lowest optical mode at Γ is 105 cm⁻¹, moving the atoms mostly along c, with 95% of its kinetic energy on Ba (80% on Ba1 and 15% on Ba2); and the lowest mode of the waves that double the cell, at A, is 61 cm⁻¹, moving the atoms mostly perpendicular to c, with 54% of its kinetic energy on Ba (32% on Ba1 and 22% on Ba2), 31% on Sn and 15% on O. A mode can be low because its atoms are heavy, so these shares needn't show which atom is held most loosely.", "At 600 K its phonons are strongly damped. Heat then also shifts their frequencies, which is left out, and can change the value by a third or more.", "A separate calculation of its harmonic spectrum, by frozen waves, found no imaginary mode at its own wavevectors.", "The remaining notes are on the crystal's structure and ground state.", "The ground state's Fermi level lies about 0.9 eV below a gap of about 1.1 eV, with 2 holes between them for every 15 atoms.", "The crystal comes out as a metal with its U, which suits insulators: a U favours moments, and an order of charges or orbitals that would open a gap can be missed."]}, "run_times": {"this_property": ["Drawing of randomly displaced supercells: 2 s on 4 vCPUs (AMD EPYC).", "r²SCAN+U single point, 88 runs (spin-polarised): from 28 s (45 atoms, 30 k-points) to 4.9 min (75 atoms, 18 k-points) on 16 vCPUs, summing to 2.3 h.", "phono3py and FourPhonon, phonon Boltzmann transport with three-phonon scattering and randomly sampled four-phonon processes, after a fit of force constants to given forces (15 atoms, 567 three-phonon q-points): 5.4 min on 16 vCPUs (AMD EPYC).", "Together these used 38 vCPU-hours."]}}